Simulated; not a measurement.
{"formula": "Pt2Au", "space_group": "P-3m1", "property": "optical response and colour of a metal", "method": {"name": "r²SCAN", "program": "dft", "known_error": "In our tests on 21 metals, its reflectance near 633 nm missed the measured one by 4 percentage points in the median, but by 19 to 28 in copper, TiN and AuAl₂, and in an earlier test by 38 in VN."}, "notes": ["The spectrum is that of independent particles, without local fields or spin–orbit coupling. The free electrons' damping isn't calculated, but taken as 0.1 eV. The transitions between bands are smeared by 0.1 eV, and their lifetimes, which would smooth peaks and dips, are left out.", "A reflectance is a flat surface's at normal incidence, and the colour is that of its mirror reflection in daylight. They and ε are means over polarisations. The film is free-standing and has that mean ε, and the sunlight is AM1.5G. The sphere is far smaller than the wavelength, and a value for a range is a mean over photon energy.", "r²SCAN puts the filled d bands of Au too high, so any transitions from them begin too low, in a true metal by some tenths of an eV.", "The lowest plasmon is taken as the first energy at which ε₁ rises through zero with an ε₂ under 2, or under 5 if that zero is sharp."], "structure": {"cell": {"a": 2.806, "c": 7.02}, "sites": [["Pt", "2d", "1/3", "2/3", 0.337], ["Au", "1a", 0, 0, 0]], "relaxed_in": "r²SCAN", "starting_structure": "a calculated one from the Alexandria database"}, "values": {"unscreened_plasma_energy_of_free_electrons_eV": 7.08, "least_unscreened_plasma_energy_over_polarisations_eV": 6.32, "polarisation_of_plasmon_and_onset": "across c", "lowest_plasmon_eV": null, "interband_onset_eV": null, "reflectance_percent": {"450 nm": 64, "550 nm": 69, "633 nm": 73, "650 nm": 73}, "permittivity_at_633_nm": {"ε1": -17, "ε2": 19}, "interband_ε2": {"0.5 eV": 102, "0.75 eV": 59, "1 eV": 41, "1.25 eV": 35, "1.5 eV": 27, "2 eV": 18, "3 eV": 10, "5 eV": 4.8}, "plasmonic_quality_−ε1/ε2_at_633_nm": 0.87, "colour_CIELAB": {"L*": 87, "a*": 1, "b*": 4, "C*": 4}, "sunlight_absorbed_by_an_opaque_piece_percent": 25, "daylight_through_a_10_nm_film_percent": 22, "width_of_hyperbolic_range_eV": 0.0, "absorption_of_a_small_sphere_in_water_um2_per_um3": {"400 to 700 nm": 16, "700 to 1350 nm": 2.8}, "mean_interband_ε2_from_800_to_2500_nm": 48}, "ground_state": {"method": "r²SCAN", "program": "dft", "energy_above_hull_meV_per_atom": 38, "magnetic_order": "none"}, "notes_on_the_results": {"notes": ["The free electrons' plasma energy is 7.08 eV (7.4 across c and 6.3 along c). The plasmon is given for light polarised across c, where the crystal conducts best. That polarisation's ε₁ first rises through zero at 5.54 eV, but with an ε₂ of 4.5 that is too damped to count as a plasmon. With such a loss a zero counts only if its width is under a fifth of its energy, and this one's width is 4.55 eV. That polarisation has no plasmon up to 24 eV.", "For light polarised across c, the ε₂ of the transitions between bands is already over 1 at 0.3 eV, the lowest energy that is looked at, so no onset is given.", "The absorption of a small sphere of it in water has no strong, clear peak between 0.5 and 5 eV, but rises to 89 μm² per μm³ by 5 eV. The sphere's plasmon needs ε₁ near −3.5 and a small ε₂."]}, "run_times": {"this_property": ["r²SCAN single point with independent-particle optics (3 atoms, 1,125 k-points, 56 bands, k·p interpolation between the k-points): 41 s on 4 vCPUs (AMD EPYC)."]}}